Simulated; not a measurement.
{"step": "Ta(CH3O)4(NH2)* → Ta(CH3OH)(CH3O)3(NH)*", "face": "ε-TaN(10-11)", "about": "Part of a network of reactions for the thermal atomic layer deposition of TaN on itself. The slab was cut from the crystal at rev-vdW-DF2's lattice (a = 5.210, c = 2.913 Å), and is 9.2 Å thick, with its lowest 58% of atoms held and N outermost. In rev-vdW-DF2 it had the lowest surface energy of 12 endings with the film's own formula, of 4 low-index faces that aren't polar, each in its smallest cell. In rev-vdW-DF2's tests of this slab with Cl, CO and an adatom, a finer k-mesh than the energies' moved an energy of adsorption by up to 0.02 eV (0.7%), a wider cell (where the site was the same) by 0.006 eV (0.3%), and more held layers by 0.03 eV (1.1%), where the percentages are of those energies' mean size. Vibrations are taken on a rigid slab, so by the reduced mass the stretch of a bond to one of its N, other than H's, can be a quarter or more too low. The film is taken to be this form of the crystal, though it may grow in another, or be amorphous.", "method": "Plane-wave PAW DFT in our DFT code. rev-vdW-DF2 made the structures and vibrations, from starts that learned potentials proposed, and r²SCAN+rVV10, optB88-vdW and RPBE are single points on those structures. optB88-vdW is close kin to rev-vdW-DF2, so their agreement shows little, and RPBE has no dispersion, so it binds large fragments too weakly. A star marks what is adsorbed. Each fragment is alone in its cell on a clean face, where a film that grows is crowded and rough. Energies are electronic, with no zero-point energy unless they say so. The slab is Ta84N84, with its lowest 98 atoms held, in a cell of 1.96 nm² by 27.5 Å, with a dipole correction. Its k-mesh is 2×2 shifted for structures and 2×2 shifted for energies, which are extrapolated from a Gaussian smearing of 0.2 eV. Each energy had a search for lower electronic states. rev-vdW-DF2's also tested for a magnet, and the other methods have spin only where it found one. Wavenumbers are with the slab held still, so by the reduced mass the stretch of a bond to one of its atoms is too low, by up to about half where that atom is much the lighter. Reactants and products are each at their lowest found, and apart, from runs that aren't among those timed here. Atoms count as bonded within 1.22 times the sum of their covalent radii plus 0.1 Å, and hollows of different stacking aren't told apart.", "search": "The learned potential PET-MAD began 36 scans and 80 guesses with the bonds half made, and refined the lowest, which it also tried at 24 other places. Another learned potential climbed from 32 copies of the lowest tops. DFT tried 2 of the lowest paths, and a lower one may exist. Moves between sites and conformers are taken to be faster than the step. One calculator jumped between all these structures, which is the likely cause of any warning on its trajectory's energy.", "known_errors": ["Against 15 barriers of small molecules on Ru, Rh, Ir and NiAl, derived from measurements (three are those of functionals that match molecular beams, one of them RPBE), the mean absolute error was 0.41 eV (46% of the mean size) in rev-vdW-DF2, 0.50 (55%) in r²SCAN+rVV10, 0.35 (39%) in optB88-vdW and 0.16 (18%) in RPBE. On average rev-vdW-DF2 put the 7 from the gas 0.56 eV (77%) too low, the 5 splittings on the surface 0.29 eV (31%) too low and the 3 recombinations 0.28 eV (22%) too high. In rev-vdW-DF2, 29 differences between them of over 0.2 eV (0.87 on average) were 58% off, and 86% had the right sign. So rev-vdW-DF2 missed our pass mark (0.2 eV and 25%, with differences under 50% off and 85% right in sign). RPBE met it. Trends between faces are barely tested. No measured case had a halogen, a precursor or a large ligand, or was on Mo or a silicide.", "In all 26 whole reactions that were checked against tabulated enthalpies (of metal halides, carbonyls and RuO₄), all four methods put the way from the gaseous precursor to the film too far uphill, by a mean 1.6 to 1.9 eV a molecule (47% to 57% of the mean size). Their spread doesn't show this error, and how it's shared among the steps is unknown.", "A random 162 steps were searched again on PET-MAD alone, about three times as hard and from another seed. In rev-vdW-DF2 its top was over 0.1 eV lower (about 14% of a typical barrier) in 24, and that much higher in 11. Only 10 of the lower ones were converged saddles that lead to the products, and those were at most 0.5 eV lower.", "As a test of the program alone, VASP made r²SCAN+rVV10 single points on the same structures for 1099 steps of smaller fragments without spin. Its barriers differed from our DFT code's by a mean 0.004 eV (0.6% of their mean size), and by at most 0.03."], "outcome": "The top is a saddle that was converged on DFT's forces, with a negative curvature along its mode. DFT relaxations from its two sides gave the structures before and after it. Those could stop at 0.05 eV/Å, so either may be a shelf and no true minimum.", "top_above_the_reactants_eV": {"rev-vdW-DF2": 1.29, "r²SCAN+rVV10": 1.31, "optB88-vdW": 1.29, "RPBE": 0.95, "range": "0.36 eV, 30% of their mean size (0.02 eV without RPBE)"}, "reaction_energy_eV": {"rev-vdW-DF2": 0.58, "r²SCAN+rVV10": 0.6, "optB88-vdW": 0.61, "RPBE": 0.34, "range": "0.27 eV, 51% of their mean size (0.03 eV without RPBE)", "signs": "agree"}, "rates": {"about": "By transition-state theory, at kT/h over the highest in free energy of the top and the two sides, with no tunnelling, diffusion or count of equivalent paths. Where two fragments meet, a constant is per site, and is to be multiplied by both coverages. The adsorbate's atoms vibrate harmonically on a rigid slab, with imaginary modes and those under 50 cm⁻¹ raised to that, which understates the entropy of what is loosely bound.", "°C": [200, 300, 400], "forward": {"rev-vdW-DF2_zero_point_change_to_the_top_eV": -0.13, "rev-vdW-DF2_prefactor_over_the_top_at_300_°C_per_s": "1.9e+12", "log10_rate_constant_per_s": {"rev-vdW-DF2": [-0.1, 2.0, 3.6], "r²SCAN+rVV10": [-0.3, 1.9, 3.5], "optB88-vdW": [-0.1, 2.1, 3.6], "RPBE": [3.6, 5.1, 6.2], "range": [3.9, 3.2, 2.7], "range_without_RPBE": [0.2, 0.2, 0.1]}}, "backward": {"rev-vdW-DF2_zero_point_change_to_the_top_eV": -0.12, "rev-vdW-DF2_prefactor_over_the_top_at_300_°C_per_s": "6.1e+11", "log10_rate_constant_per_s": {"rev-vdW-DF2": [5.5, 6.6, 7.4], "r²SCAN+rVV10": [5.5, 6.6, 7.4], "optB88-vdW": [5.9, 6.9, 7.7], "RPBE": [6.6, 7.5, 8.2], "range": [1.1, 0.9, 0.8], "range_without_RPBE": [0.4, 0.3, 0.3]}}}, "in_rev-vdW-DF2": {"apart": {"Ta(CH3O)4(NH2)*": "Ta to 2 N and 4 Ta; O to 2 Ta; O to 1 Ta (×2); N to 1 Ta", "Ta(CH3OH)(CH3O)3(NH)*": "Ta to 1 N and 3 Ta; O to 1 Ta (×2); N to 2 Ta"}, "along_the_path": {"before": {"eV_against_the_top_on_the_structures_mesh": -1.21, "parting_N22–H23_Å": 1.03, "forming_O11–H23_Å": 3.14, "bonded": "Ta to 1 N and 4 Ta; O to 1 Ta (×2); N to 1 Ta"}, "top": {"eV_against_the_top_on_the_structures_mesh": 0.0, "parting_N22–H23_Å": 1.3, "forming_O11–H23_Å": 1.23, "bonded": "Ta to 1 N and 4 Ta; O to 1 Ta (×2); N to 1 Ta"}, "after": {"eV_against_the_top_on_the_structures_mesh": -0.38, "parting_N22–H23_Å": 2.34, "forming_O11–H23_Å": 0.98, "bonded": "Ta to 1 N and 4 Ta; O to 1 Ta (×2); N to 1 Ta"}}, "at_the_top": {"bonds_to_the_slab_Å": {"Ta1–N(s)": [2.27], "Ta1–Ta(s)": [2.89, 3.05, 3.26, 3.37], "O6–Ta(s)": [2.08], "O21–Ta(s)": [2.1], "N22–Ta(s)": [2.02]}, "own_bonds_Å": {"Ta1–O6": 2.21, "C2–O6": 1.43, "Ta1–O11": 2.21, "C7–O11": 1.42, "Ta1–O16": 1.92, "C12–O16": 1.39, "Ta1–O21": 2.12, "C17–O21": 1.44, "Ta1–N22": 2.28, "Ta1–H23": 2.25, "O11–H23": 1.23, "N22–H23": 1.3}, "bader_charge_e": -0.89, "bader_charges_e": {"Ta1": 2.02, "C2": 0.49, "O6": -1.16, "C7": 0.52, "O11": -1.12, "C12": 0.54, "O16": -1.12, "C17": 0.47, "O21": -1.16, "N22": -1.38}, "work_function_eV": {"clean": 4.27, "with_it": 3.8}, "d_band_centre_of_the_bonded_atoms_when_clean_eV": 0.9, "largest_move_of_a_slab_atom_Å": 0.23, "wavenumbers_cm-1": "1152i 62 73 77 91 107 119 129 142 148 158 160 180 195 213 218 226 247 259 281 285 296 327 357 369 381 386 402 467 476 664 694 840 991 1007 1049 1094 1124 1128 1130 1132 1135 1137 1148 1151 1388 1402 1404 1413 1414 1420 1426 1428 1434 1439 1442 1444 1451 1574 2697 2898 2905 2914 2929 2952 2964 2982 2983 3001 3020 3040 3298", "structure_Å": "Ta1 0.00 0.00 1.45; C2 -2.29 -2.20 2.40; H3 -1.75 -2.12 3.35; H4 -2.49 -3.26 2.15; H5 -3.26 -1.68 2.50; O6 -1.50 -1.62 1.36; C7 -0.48 0.72 4.59; H8 0.49 0.25 4.84; H9 -1.19 0.55 5.41; H10 -0.31 1.80 4.47; O11 -1.01 0.14 3.40; C12 2.06 2.28 2.32; H13 1.69 3.31 2.14; H14 2.58 2.26 3.29; H15 2.82 2.02 1.53; O16 1.00 1.38 2.33; C17 0.83 -2.93 2.47; H18 1.77 -3.50 2.55; H19 0.54 -2.55 3.46; H20 0.05 -3.58 2.06; O21 1.08 -1.81 1.60; N22 -2.06 0.97 1.42; H23 -1.70 0.84 2.66; H24 -2.83 0.28 1.51; Ta(s) 0.46 0.85 -1.27; Ta(s) -1.91 -1.57 -0.68; Ta(s) -2.15 1.82 -0.40; Ta(s) 1.38 -1.91 -0.48; N(s) 1.81 0.05 0.07"}}, "run_times": ["a search for a fragment's poses with the learned potential PET-MAD (192 atoms): 2,387 s on 16 vCPUs (AMD EPYC).", "a search for a step's saddles with the learned potential PET-MAD (192 atoms): 8,094 s on 16 vCPUs (AMD EPYC).", "rev-vdW-DF2 search for a saddle and its ends in our DFT code, with the learned potential PET-MAD choosing the steps, 2 runs (192 atoms): 6,895 to 11,441 s each on 16 vCPUs (AMD EPYC, Intel Xeon).", "rev-vdW-DF2 relaxation of a slab in our DFT code (168 atoms): 202 s on 16 vCPUs (Intel Xeon).", "a run of our DFT code that needed more memory, 2 runs (168 to 192 atoms): 312 to 490 s each on 16 vCPUs (AMD EPYC, Intel Xeon).", "rev-vdW-DF2 single point on a slab in our DFT code, with a search for lower electronic states, 2 runs (168 to 192 atoms): 504 to 890 s each on 32 vCPUs (AMD EPYC).", "r²SCAN+rVV10 single point on a slab in our DFT code, with a search for lower electronic states, 2 runs (168 to 192 atoms): 630 to 1,000 s each on 16 vCPUs (Intel Xeon).", "optB88-vdW single point on a slab in our DFT code, with a search for lower electronic states, 2 runs (168 to 192 atoms): 247 to 496 s each on 16 vCPUs (Intel Xeon).", "RPBE single point on a slab in our DFT code, with a search for lower electronic states, 2 runs (168 to 192 atoms): 323 to 431 s each on 16 vCPUs (Intel Xeon).", "rev-vdW-DF2 single point on a slab in our DFT code, with a search for lower electronic states (168 atoms): 192 s on 16 vCPUs (AMD EPYC).", "searches for saddles and their ends with a learned potential, and not DFT (192 atoms): 68 s on one shared H100.", "rev-vdW-DF2 force constants of an adsorbate by finite differences in our DFT code, 4 runs (192 atoms): 2,925 to 6,682 s each on 16 vCPUs (AMD EPYC, Intel Xeon)."]}